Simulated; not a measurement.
{"formula": "H4B2O4", "space_group": "P2_1/c", "property": "an error bar on a formation energy", "method": {"name": "BEEF-vdW's ensemble, starting from the crystal as relaxed in r²SCAN+rVV10", "program": "VASP 6.6.1", "settings": {"compare": "elements"}, "run_in": "BEEF-vdW", "as_run": ["Energies in BEEF-vdW, by VASP. Each spread is one standard deviation over its ensemble of functionals, with the structures and densities held.", "The crystal was relaxed again in BEEF-vdW, and its volume grew by 22.7%."], "by_quantity": ["formation energy: BEEF-vdW, with its ensemble's spread"], "in_general": "The crystal, its elements and competing phases are relaxed in BEEF-vdW, which has an ensemble of variants (Wellendorff et al., 2012). All variants are GGAs with the same dispersion, so their spread misses shared errors. Of our 124 nonmagnetic compounds, 65% had a measured enthalpy within one spread. BEEF-vdW's formation enthalpies averaged 0.18 eV per atom too shallow for insulators, 0.12 for carbides, nitrides and borides, and about right for intermetallics. VASP gives the energies, their parts, forces and stresses, and ASE makes the ensemble's members from the parts. Our own scripts step the structures to their minima, take differences between phases, and work out the members' spread and shares."}, "notes": ["Energies in BEEF-vdW, by VASP. Each spread is one standard deviation over its ensemble of functionals, with the structures and densities held.", "It wasn't set against any competing phase."], "caution": "Some of these results are doubtful; see the notes after them.", "values": {"formation_energy_in_BEEF-vdW_in_eV_per_atom": "-1.324 (relaxed again to an a axis 15% longer than its ground state's)", "spread_of_the_formation_energy_over_BEEF-vdW's_ensemble_in_eV_per_atom": "0.132 (relaxed again to an a axis 15% longer than its ground state's)"}, "structure": {"cell": {"a": 7.065, "b": 7.616, "c": 6.786, "beta": 113.33}, "sites": [["H", "4e", 0.0671, 0.2006, 0.0598], ["H", "4e", 0.2038, 0.5655, 0.6979], ["H", "4e", 0.3318, 0.6195, 0.3494], ["H", "4e", 0.3795, 0.1602, 0.8818], ["B", "4e", 0.0787, 0.5767, 0.0863], ["B", "4e", 0.4249, 0.0823, 0.4221], ["O", "4e", 0.0525, 0.7453, 0.5624], ["O", "4e", 0.2474, 0.0556, 0.2429], ["O", "4e", 0.2478, 0.5224, 0.2607], ["O", "4e", 0.4785, 0.2465, 0.9762]], "relaxed_in": "r²SCAN+rVV10", "starting_structure": "a measured one from the Crystallography Open Database"}, "notes_on_the_results": {"notes": ["The crystal was relaxed again in BEEF-vdW, and its volume grew by 22.7%.", "Formation energy: −1.324 eV per atom, with a spread of 0.132, from H₂ molecules, α-rhombohedral B (space group R-3m) and O₂ molecules.", "In BEEF-vdW the crystal relaxed again to an a axis 15% longer than its ground state's. So a difference from a value for the ground state's structure may be partly the structure's."], "on_the_method": {"uncertainty_of_the_calculation": {"formation energy": "0.13 eV per atom"}}}, "run_times": {"this_calculation": ["VASP, BEEF-vdW single point (40 atoms, 16 k-points, light settings): 35 s on 32 vCPUs (Intel Xeon).", "The learned potential PET-OMat, finite-difference Hessian to precondition DFT's relaxation, 3 runs (40 atoms): 12 to 21 s each on 4 vCPUs (Intel Xeon), summing to 46 s.", "VASP, BEEF-vdW relaxation, 3 runs (40 atoms): from 2.1 min (16 k-points, 3 steps) to 8.1 min (16 k-points, 14 steps) on 32 vCPUs (Intel Xeon), summing to 15 min.", "VASP, BEEF-vdW single point with its error ensemble (40 atoms, 48 k-points): 2.1 min on 32 vCPUs (Intel Xeon).", "VASP, BEEF-vdW single point with its error ensemble, 3 runs: from 36 s (12 atoms, 6×6×6 k-mesh) to 4.4 min (2 atoms, 1 k-point, spin-polarised) on 16 vCPUs (AMD EPYC), summing to 7.4 min.", "Together these used 12 vCPU-hours."]}}